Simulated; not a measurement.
{"material": "Zr₃Au on Ge(110)", "family": "metallic compounds on silicon and germanium", "design": {"semiconductor": "Ge", "face": "(110)", "contact": "Zr3Au"}, "name": "Zr₃Au on Ge(110)", "semiconductor": "Ge", "semiconductor_face": "(110)", "contact": "Zr3Au", "contact_structure": "relaxed from COD 1510331", "contact_space_group": "Pm-3n", "spin": "none, so any magnetic order is left out", "terminating_element": null, "segregated_element": null, "method": "Periodic cells of alternating semiconductor and contact, each with two interfaces and its own orientation of the contact, which takes the strain. The learned potential PET-MAD chose each cell's endings and arrangement. Our DFT code then relaxed all but the semiconductor's middle in r²SCAN (PAW, 480 eV). A barrier joins r²SCAN's Fermi level to the bulk's HSE06 band edges through the electrostatic potential in that middle, with spin–orbit coupling in the valence edge. It and the interface energy are means of the cell's two interfaces. The interface energy is against the bulk semiconductor and the strained contact, whose strain energy is the learned potential's, at the chemical potentials given, which are in the middle of any range that is left free, and against the pure element for any added atoms. That with no reservoir has each cell at the potentials that favour it least, of those that the two crystals allow. A relaxation has settled once its forces are under 0.12 eV/Å and the next step promises under 0.03 eV, or once they are under 0.35 eV/Å and two steps have gained under 0.03 eV.", "check_against_measurements": {"summary": "This method failed its comparison with measurements on such contacts. Against published barriers of 12 compound contacts on Si and Ge, half of them sputtered nitrides and most with one reading, it was 0.30 eV off (root mean square). The difference between two contacts was 0.36 eV off, which is worse than the 0.26 eV of predicting none, and had the right sign in only 7 of 18 pairs that differ by 0.2 eV or more. Three of the nitrides, including the worst miss, had an amorphous layer at the interface, which the calculation lacks, but it fails without them too. SiGe and interface energies are unchecked. So these values are this method's, and aren't known to be a real contact's.", "properties": {}}, "known_limit": "In the comparison with measurements, six of the seven contacts on Ge whose electron barriers were calculated under 0.35 eV measure 0.49 to 0.60 eV. So a low calculated electron barrier on Ge, or a high one for holes, is probably not a real contact's.", "notes": ["every interface is clean and at 0 K; the search lets the outer 3 to 4 Å of each crystal mix, which for a reactive metal can take up most or all of the contact, as that may be only 11 Å thick", "the search is short and can miss the lowest arrangement, and the barriers have no image lowering or band bending", "the k-mesh is shifted to leave out the zone's centre, so states at a band's very edge aren't sampled; a negative barrier means that the Fermi level lies in the band, and its size is rough", "VASP supplied the band edges' small steps from the k-mesh to the true extrema, and the spin–orbit shift"], "caution": "Some of these results are doubtful; see the notes after them.", "electron_barrier_eV": 0.53, "hole_barrier_eV": 0.12, "hse06_band_gap_eV": 0.65, "interface_energy_J_per_m2": -0.92, "interface_energy_with_no_reservoir_J_per_m2": -0.77, "values_are": "means over the cells", "cells_without_a_result": 0, "barrier_standard_error_eV": 0.11, "barrier_standard_error_is": "from these cells' scatter", "chemical_potentials_against_the_elements_eV": {"Ge": 0.0, "Zr": -0.26, "Au": -0.77}, "cells": [{"contact_face": "(110)", "contact_strains_percent": [3.0, 3.0], "area_angstrom2": 45.6, "formula": "Au6Ge49Zr21", "electron_barrier_eV": 0.42, "hole_barrier_eV": 0.23, "interface_energy_J_per_m2": -1.02, "depth_of_the_deepest_atom_whose_bonding_differs_from_the_bulks_angstrom": 6.0, "k_mesh": [6, 4, 1], "largest_force_eV_per_angstrom": 0.091, "relaxation_settled": true, "thickest_mixed_layer_angstrom": 3.9, "contact_atoms": 27, "contact_atoms_over_3.6_angstrom_from_the_semiconductors": 6, "structure_from_the_learned_potential": {"lattice_angstrom": [[0.0, 5.676, 0.0], [-8.027, 0.0, 0.0], [-1.844, -0.729, 35.805]], "species": ["Zr", "Zr", "Au", "Au", "Ge", "Ge", "Zr", "Ge", "Zr", "Ge", "Zr", "Zr", "Ge", "Ge", "Ge", "Ge", "Ge", "Ge", "Ge", "Ge", "Ge", "Ge", "Ge", "Ge", "Ge", "Ge", "Ge", "Ge", "Ge", "Ge", "Ge", "Ge", "Ge", "Ge", "Ge", "Ge", "Ge", "Ge", "Ge", "Ge", "Ge", "Ge", "Ge", "Ge", "Ge", "Ge", "Ge", "Ge", "Ge", "Ge", "Ge", "Ge", "Zr", "Ge", "Ge", "Zr", "Zr", "Ge", "Zr", "Ge", "Zr", "Ge", "Au", "Au", "Zr", "Zr", "Zr", "Zr", "Zr", "Zr", "Au", "Au", "Zr", "Zr", "Zr", "Zr"], "cartesian_positions_angstrom": [[-1.28, 5.321, -15.673], [-7.213, 2.447, -15.347], [-6.331, 5.302, -14.95], [-2.129, 2.307, -14.84], [-4.736, 3.152, -14.371], [-0.698, 3.946, -13.24], [-3.314, 5.208, -13.183], [-5.675, 1.077, -12.987], [-0.369, 1.091, -12.454], [-3.231, 2.288, -12.309], [-6.195, 3.763, -12.114], [-1.774, 3.961, -10.582], [-4.45, 5.462, -10.333], [-2.08, 1.056, -10.26], [-7.383, 5.325, -10.168], [-6.116, 1.784, -10.128], [-4.058, 4.283, -8.113], [-2.019, 2.769, -8.089], [0.027, 4.272, -8.017], [-6.032, 2.838, -7.95], [-6.02, 1.419, -6.02], [-2.007, 1.419, -6.02], [-4.013, 0.0, -6.02], [0.0, 0.0, -6.02], [-4.013, 4.257, -4.013], [0.0, 4.257, -4.013], [-2.007, 2.838, -4.013], [-6.02, 2.838, -4.013], [-2.007, 1.419, -2.007], [-6.02, 1.419, -2.007], [0.0, 0.0, -2.007], [-4.013, 0.0, -2.007], [0.0, 4.257, 0.0], [-4.013, 4.257, 0.0], [-6.02, 2.838, 0.0], [-2.007, 2.838, 0.0], [-6.02, 1.419, 2.007], [-2.007, 1.419, 2.007], [-4.013, 0.0, 2.007], [0.0, 0.0, 2.007], [-4.013, 4.257, 4.013], [0.0, 4.257, 4.013], [-2.007, 2.838, 4.013], [-6.02, 2.838, 4.013], [-2.007, 1.419, 6.02], [-6.02, 1.419, 6.02], [0.0, 0.0, 6.02], [-4.013, 0.0, 6.02], [-7.245, 3.715, 7.304], [-1.602, 3.024, 7.832], [-3.622, 4.492, 8.269], [-4.67, 2.333, 9.012], [-7.328, 1.611, 9.198], [-6.557, 4.607, 9.514], [-1.992, 1.403, 9.701], [-1.183, 4.496, 10.423], [-4.264, 5.798, 10.716], [-3.507, 3.12, 11.435], [-6.225, 3.015, 11.67], [-6.818, 0.304, 11.929], [-1.209, 1.767, 12.351], [-2.527, 5.039, 12.952], [-0.048, 4.433, 13.574], [-4.099, 1.802, 13.615], [-5.035, 4.65, 14.104], [-7.147, 1.76, 14.547], [-2.006, 0.446, 15.431], [-2.085, 3.265, 15.37], [-7.006, 4.656, 16.31], [-5.003, 1.75, 16.288], [-4.052, 4.65, 17.232], [-0.056, 1.796, 17.368], [-1.037, 4.594, 18.21], [-2.981, 1.77, 18.233], [-6.095, 0.402, 19.261], [-5.985, 3.266, 19.01]]}, "structure_relaxed_in_r2scan": {"lattice_angstrom": [[0.0, 5.676, 0.0], [-8.027, 0.0, 0.0], [-1.901, -0.685, 35.795]], "species": ["Zr", "Zr", "Au", "Au", "Ge", "Ge", "Zr", "Ge", "Zr", "Ge", "Zr", "Zr", "Ge", "Ge", "Ge", "Ge", "Ge", "Ge", "Ge", "Ge", "Ge", "Ge", "Ge", "Ge", "Ge", "Ge", "Ge", "Ge", "Ge", "Ge", "Ge", "Ge", "Ge", "Ge", "Ge", "Ge", "Ge", "Ge", "Ge", "Ge", "Ge", "Ge", "Ge", "Ge", "Ge", "Ge", "Ge", "Ge", "Ge", "Ge", "Ge", "Ge", "Zr", "Ge", "Ge", "Zr", "Zr", "Ge", "Zr", "Ge", "Zr", "Ge", "Au", "Au", "Zr", "Zr", "Zr", "Zr", "Zr", "Zr", "Au", "Au", "Zr", "Zr", "Zr", "Zr"], "cartesian_positions_angstrom": [[-1.249, 5.23, -15.649], [-7.12, 2.431, -15.394], [-6.304, 5.299, -14.941], [-2.065, 2.181, -14.842], [-4.641, 3.174, -14.369], [-0.704, 3.871, -13.247], [-3.3, 5.231, -13.073], [-5.654, 1.117, -12.94], [-0.327, 0.971, -12.372], [-3.054, 2.344, -12.255], [-6.177, 3.888, -12.217], [-1.467, 3.857, -10.468], [-4.394, 5.258, -10.321], [-2.263, 0.938, -10.241], [-7.087, 5.465, -10.108], [-6.952, 2.307, -10.178], [-4.001, 4.207, -8.098], [-1.994, 2.688, -8.103], [0.057, 4.373, -8.02], [-6.064, 2.865, -7.964], [-6.02, 1.419, -6.02], [-2.007, 1.419, -6.02], [-4.013, 0.0, -6.02], [0.0, 0.0, -6.02], [-4.013, 4.257, -4.013], [0.0, 4.257, -4.013], [-2.007, 2.838, -4.013], [-6.02, 2.838, -4.013], [-2.007, 1.419, -2.007], [-6.02, 1.419, -2.007], [0.0, 0.0, -2.007], [-4.013, 0.0, -2.007], [0.0, 4.257, 0.0], [-4.013, 4.257, 0.0], [-6.02, 2.838, 0.0], [-2.007, 2.838, 0.0], [-6.02, 1.419, 2.007], [-2.007, 1.419, 2.007], [-4.013, 0.0, 2.007], [0.0, 0.0, 2.007], [-4.013, 4.257, 4.013], [0.0, 4.257, 4.013], [-2.007, 2.838, 4.013], [-6.02, 2.838, 4.013], [-2.007, 1.419, 6.02], [-6.02, 1.419, 6.02], [0.0, 0.0, 6.02], [-4.013, 0.0, 6.02], [-7.326, 3.79, 7.414], [-1.66, 3.018, 7.839], [-3.624, 4.551, 8.292], [-4.645, 2.387, 9.061], [-7.307, 1.667, 9.255], [-6.56, 4.68, 9.577], [-1.968, 1.447, 9.731], [-1.162, 4.507, 10.472], [-4.258, 5.814, 10.723], [-3.504, 3.193, 11.521], [-6.247, 3.045, 11.704], [-6.818, 0.32, 11.95], [-1.199, 1.774, 12.36], [-2.525, 5.142, 13.004], [-0.04, 4.418, 13.614], [-4.124, 1.776, 13.598], [-4.998, 4.663, 14.145], [-7.15, 1.738, 14.537], [-1.973, 0.468, 15.497], [-2.103, 3.302, 15.382], [-7.008, 4.623, 16.308], [-5.027, 1.722, 16.299], [-4.031, 4.654, 17.239], [-0.057, 1.805, 17.356], [-1.044, 4.583, 18.198], [-3.006, 1.78, 18.236], [-6.095, 0.445, 19.211], [-5.992, 3.294, 18.973]]}}, {"contact_face": "(210)", "contact_strains_percent": [3.0, -2.2], "area_angstrom2": 68.3, "formula": "Au9Ge77Zr33", "electron_barrier_eV": 0.65, "hole_barrier_eV": 0.01, "interface_energy_J_per_m2": -0.83, "rough_electron_barriers_at_the_semiconductors_upper_and_lower_faces_from_the_field_in_its_middle_eV": [0.58, 0.71], "depth_of_the_deepest_atom_whose_bonding_differs_from_the_bulks_angstrom": 3.8, "k_mesh": [6, 2, 1], "largest_force_eV_per_angstrom": 0.086, "relaxation_settled": true, "thickest_mixed_layer_angstrom": 5.6, "contact_atoms": 42, "contact_atoms_over_3.6_angstrom_from_the_semiconductors": 7, "structure_from_the_learned_potential": {"lattice_angstrom": [[0.0, 5.676, 0.0], [-12.04, 0.0, 0.0], [5.283, -0.966, 37.291]], "species": ["Au", "Zr", "Zr", "Zr", "Zr", "Zr", "Au", "Ge", "Ge", "Au", "Zr", "Zr", "Ge", "Ge", "Zr", "Zr", "Zr", "Zr", "Ge", "Ge", "Ge", "Ge", "Ge", "Zr", "Ge", "Ge", "Zr", "Ge", "Ge", "Ge", "Ge", "Ge", "Ge", "Ge", "Ge", "Ge", "Ge", "Ge", "Ge", "Ge", "Ge", "Ge", "Ge", "Ge", "Ge", "Ge", "Ge", "Ge", "Ge", "Ge", "Ge", "Ge", "Ge", "Ge", "Ge", "Ge", "Ge", "Ge", "Ge", "Ge", "Ge", "Ge", "Ge", "Ge", "Ge", "Ge", "Ge", "Ge", "Ge", "Ge", "Ge", "Ge", "Ge", "Ge", "Ge", "Ge", "Ge", "Ge", "Ge", "Ge", "Ge", "Ge", "Ge", "Ge", "Ge", "Zr", "Zr", "Ge", "Zr", "Ge", "Ge", "Zr", "Zr", "Ge", "Zr", "Ge", "Zr", "Au", "Ge", "Ge", "Ge", "Au", "Zr", "Zr", "Zr", "Zr", "Zr", "Au", "Zr", "Au", "Zr", "Zr", "Zr", "Zr", "Au", "Zr", "Zr", "Au", "Zr"], "cartesian_positions_angstrom": [[-5.389, 4.438, -16.401], [-11.525, 2.883, -16.108], [-11.349, 0.019, -16.067], [-2.57, 4.996, -15.716], [-8.294, 4.392, -16.018], [-3.766, 2.252, -15.13], [-8.98, 1.524, -15.103], [-13.114, 1.308, -14.407], [-6.477, 2.928, -14.244], [-10.084, 4.138, -13.934], [-5.634, 0.013, -13.866], [-12.867, 3.992, -13.257], [-3.489, 3.957, -12.983], [-7.934, 1.399, -12.71], [-10.778, 1.23, -12.657], [-2.79, 0.953, -12.339], [-7.868, 4.362, -11.86], [-5.435, 2.4, -11.63], [-10.587, 4.02, -11.418], [-12.603, -0.104, -10.89], [-5.246, 5.215, -11.064], [-12.673, 2.413, -10.955], [-9.232, 1.095, -10.317], [-2.737, 4.003, -10.175], [-3.355, 1.142, -9.598], [-7.426, 2.845, -9.562], [-7.301, 0.006, -8.706], [-12.281, -0.855, -8.354], [-9.754, 4.317, -8.944], [-4.661, 4.8, -8.254], [-10.735, 2.093, -8.324], [-5.298, 2.348, -8.337], [-1.286, 2.48, -8.218], [-2.007, 1.419, -6.02], [-10.033, 1.419, -6.02], [-6.02, 1.419, -6.02], [0.0, 0.0, -6.02], [-8.027, 0.0, -6.02], [-4.013, 0.0, -6.02], [0.0, 4.257, -4.013], [-8.027, 4.257, -4.013], [-4.013, 4.257, -4.013], [-10.033, 2.838, -4.013], [-6.02, 2.838, -4.013], [-2.007, 2.838, -4.013], [-10.033, 1.419, -2.007], [-6.02, 1.419, -2.007], [-2.007, 1.419, -2.007], [-8.027, 0.0, -2.007], [-4.013, 0.0, -2.007], [0.0, 0.0, -2.007], [-8.027, 4.257, 0.0], [-4.013, 4.257, 0.0], [0.0, 4.257, 0.0], [-6.02, 2.838, 0.0], [-2.007, 2.838, 0.0], [-10.033, 2.838, 0.0], [-6.02, 1.419, 2.007], [-2.007, 1.419, 2.007], [-10.033, 1.419, 2.007], [-4.013, 0.0, 2.007], [0.0, 0.0, 2.007], [-8.027, 0.0, 2.007], [-4.013, 4.257, 4.013], [0.0, 4.257, 4.013], [-8.027, 4.257, 4.013], [-2.007, 2.838, 4.013], [-10.033, 2.838, 4.013], [-6.02, 2.838, 4.013], [-2.007, 1.419, 6.02], [-10.033, 1.419, 6.02], [-6.02, 1.419, 6.02], [0.0, 0.0, 6.02], [-8.027, 0.0, 6.02], [-4.013, 0.0, 6.02], [-0.007, 4.423, 8.097], [-6.11, 2.904, 7.98], [-3.98, 4.214, 8.031], [-8.062, 4.436, 8.224], [-1.889, 2.845, 8.041], [-10.579, 1.428, 9.78], [-10.057, 2.973, 7.889], [-6.025, 1.589, 10.09], [-3.916, 0.094, 10.017], [-0.931, 1.985, 10.27], [-11.529, 4.632, 10.826], [-8.358, 0.032, 10.777], [-5.861, 4.448, 10.932], [-3.53, 2.811, 11.137], [-9.314, 3.019, 11.355], [-1.887, 5.57, 11.654], [-6.94, 2.46, 12.598], [0.405, 1.797, 12.836], [-6.811, 5.323, 13.137], [-4.028, 0.308, 13.196], [0.021, 4.591, 13.576], [-9.342, 4.636, 13.728], [-2.218, 3.226, 13.752], [-4.678, 3.084, 13.952], [-9.079, 1.928, 14.443], [-1.571, 0.773, 14.853], [-6.026, 0.805, 15.294], [-11.037, 0.541, 15.779], [-6.734, 3.626, 15.776], [-0.496, 3.296, 16.067], [-3.562, 4.803, 16.195], [-3.623, 2.0, 16.354], [-9.603, 3.516, 16.532], [-8.466, 0.625, 16.962], [-1.26, 0.607, 17.608], [-6.06, 0.578, 18.105], [-1.9, 3.453, 18.639], [-10.792, 2.01, 18.799], [-10.896, 4.847, 18.782], [-4.884, 3.433, 18.714], [-7.813, 3.479, 18.802], [-3.67, 0.587, 19.321], [-8.463, 0.601, 19.866], [-1.178, 0.615, 20.532]]}, "structure_relaxed_in_r2scan": {"lattice_angstrom": [[0.0, 5.676, 0.0], [-12.04, 0.0, 0.0], [5.563, -0.884, 37.418]], "species": ["Au", "Zr", "Zr", "Zr", "Zr", "Zr", "Au", "Ge", "Ge", "Au", "Zr", "Zr", "Ge", "Ge", "Zr", "Zr", "Zr", "Zr", "Ge", "Ge", "Ge", "Ge", "Ge", "Zr", "Ge", "Ge", "Zr", "Ge", "Ge", "Ge", "Ge", "Ge", "Ge", "Ge", "Ge", "Ge", "Ge", "Ge", "Ge", "Ge", "Ge", "Ge", "Ge", "Ge", "Ge", "Ge", "Ge", "Ge", "Ge", "Ge", "Ge", "Ge", "Ge", "Ge", "Ge", "Ge", "Ge", "Ge", "Ge", "Ge", "Ge", "Ge", "Ge", "Ge", "Ge", "Ge", "Ge", "Ge", "Ge", "Ge", "Ge", "Ge", "Ge", "Ge", "Ge", "Ge", "Ge", "Ge", "Ge", "Ge", "Ge", "Ge", "Ge", "Ge", "Ge", "Zr", "Zr", "Ge", "Zr", "Ge", "Ge", "Zr", "Zr", "Ge", "Zr", "Ge", "Zr", "Au", "Ge", "Ge", "Ge", "Au", "Zr", "Zr", "Zr", "Zr", "Zr", "Au", "Zr", "Au", "Zr", "Zr", "Zr", "Zr", "Au", "Zr", "Zr", "Au", "Zr"], "cartesian_positions_angstrom": [[-5.448, 4.367, -16.429], [-11.72, 2.865, -16.175], [-11.355, 0.038, -16.078], [-2.663, 5.185, -15.563], [-8.33, 4.337, -16.037], [-3.554, 2.378, -15.225], [-8.979, 1.579, -15.145], [-13.024, 1.285, -14.231], [-6.412, 2.895, -14.301], [-10.143, 4.045, -14.002], [-5.608, 0.02, -13.878], [-12.896, 3.985, -13.289], [-3.485, 4.045, -13.0], [-7.84, 1.252, -12.746], [-10.612, 1.137, -12.664], [-2.832, 1.033, -12.265], [-7.924, 4.175, -11.919], [-5.377, 2.437, -11.698], [-10.572, 3.949, -11.428], [-12.577, -0.107, -10.907], [-5.193, 5.218, -11.154], [-12.624, 2.406, -10.946], [-9.165, 0.9, -10.354], [-2.678, 4.031, -10.198], [-3.441, 1.198, -9.593], [-7.416, 2.706, -9.636], [-7.242, -0.205, -8.692], [-12.173, -0.877, -8.339], [-9.729, 4.24, -8.862], [-4.551, 4.768, -8.24], [-10.738, 2.025, -8.335], [-5.361, 2.328, -8.295], [-1.266, 2.545, -8.208], [-2.007, 1.419, -6.02], [-10.033, 1.419, -6.02], [-6.02, 1.419, -6.02], [0.0, 0.0, -6.02], [-8.027, 0.0, -6.02], [-4.013, 0.0, -6.02], [0.0, 4.257, -4.013], [-8.027, 4.257, -4.013], [-4.013, 4.257, -4.013], [-10.033, 2.838, -4.013], [-6.02, 2.838, -4.013], [-2.007, 2.838, -4.013], [-10.033, 1.419, -2.007], [-6.02, 1.419, -2.007], [-2.007, 1.419, -2.007], [-8.027, 0.0, -2.007], [-4.013, 0.0, -2.007], [0.0, 0.0, -2.007], [-8.027, 4.257, 0.0], [-4.013, 4.257, 0.0], [0.0, 4.257, 0.0], [-6.02, 2.838, 0.0], [-2.007, 2.838, 0.0], [-10.033, 2.838, 0.0], [-6.02, 1.419, 2.007], [-2.007, 1.419, 2.007], [-10.033, 1.419, 2.007], [-4.013, 0.0, 2.007], [0.0, 0.0, 2.007], [-8.027, 0.0, 2.007], [-4.013, 4.257, 4.013], [0.0, 4.257, 4.013], [-8.027, 4.257, 4.013], [-2.007, 2.838, 4.013], [-10.033, 2.838, 4.013], [-6.02, 2.838, 4.013], [-2.007, 1.419, 6.02], [-10.033, 1.419, 6.02], [-6.02, 1.419, 6.02], [0.0, 0.0, 6.02], [-8.027, 0.0, 6.02], [-4.013, 0.0, 6.02], [0.017, 4.435, 8.087], [-6.156, 2.944, 7.985], [-4.016, 4.222, 8.047], [-8.099, 4.475, 8.241], [-1.88, 2.879, 8.01], [-10.604, 1.334, 9.782], [-10.054, 2.933, 7.914], [-6.113, 1.757, 10.177], [-4.131, 0.119, 10.038], [-0.972, 1.923, 10.173], [-11.554, 4.536, 10.793], [-8.379, -0.04, 10.879], [-5.888, 4.326, 11.094], [-3.491, 2.659, 11.274], [-9.325, 2.945, 11.368], [-1.946, 5.551, 11.529], [-6.998, 2.319, 12.82], [0.367, 1.636, 12.72], [-6.928, 5.227, 13.338], [-4.108, -0.198, 13.138], [-0.075, 4.483, 13.499], [-9.468, 4.493, 13.752], [-2.138, 3.095, 13.922], [-4.58, 2.74, 13.983], [-9.574, 1.801, 14.536], [-1.642, 0.646, 14.667], [-5.763, 0.753, 15.35], [-11.275, 0.043, 15.908], [-6.434, 3.668, 15.876], [-0.015, 2.877, 15.921], [-3.273, 4.758, 16.368], [-3.413, 1.949, 16.481], [-9.275, 3.657, 16.597], [-8.357, 0.766, 16.841], [-1.095, 0.681, 17.832], [-5.851, 0.666, 18.164], [-1.618, 3.453, 18.676], [-10.516, 2.022, 18.86], [-10.632, 4.836, 18.936], [-4.651, 3.456, 18.855], [-7.575, 3.567, 18.862], [-3.473, 0.598, 19.449], [-8.189, 0.622, 19.817], [-0.879, 0.652, 20.65]]}}], "notes_on_the_results": {"notes": ["at hole barriers under 0.02 eV the Fermi level is inside r²SCAN's own valence band, whose holes may hold the barrier up", "in all of its cells the two crystals have mixed, so the interface isn't abrupt: the barrier there is that of the mixed layer found, and not of the contact's own crystal and face, and the interface energy includes the heat of that reaction, as far as this thin cell and short search let it go", "the search could add or remove atoms at the chemical potentials given, as if from a reservoir, and the interface energy includes what that gained; had the two crystals been their only source, with pure elements left over, the same cells would give −0.77 J/m², or less if those elements reacted in turn"]}, "run_times": ["structure search with the learned potential PET-MAD, 4 runs (76 to 172 atoms): 489 to 610 s each on 16 vCPUs (AMD EPYC, Intel Xeon).", "r²SCAN relaxation in our DFT code, 2 runs (76 to 119 atoms): 181 to 783 s each on 16 vCPUs (Intel Xeon).", "r²SCAN single point in our DFT code (76 atoms): 471 s on 16 vCPUs (AMD EPYC).", "r²SCAN single point in our DFT code (119 atoms): 176 s on 16 vCPUs (AMD EPYC)."]}